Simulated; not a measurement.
{"formula": "MgGa2", "space_group": "P6_3/mmc", "property": "thermal expansion", "method": {"name": "harmonic phonons by finite displacements in r²SCAN", "program": "Our DFT code for the forces and phonopy 4.13 for the interpolation, with our own scripts for the force constants and sums", "known_error": "In our tests of r²SCAN, 11 of 136 crystals with a measured structure had an imaginary mode, and in 7 crystals whose lowest mode was at 20i to 73i cm⁻¹, VASP's lay within 9 cm⁻¹ of it."}, "notes": ["The electrons are smeared by 0.15 eV, which weakens any anomaly that comes from the Fermi surface.", "In a metal an imaginary mode can depend on the functional: in our test on a compound without moments, one of about 70i cm⁻¹ in r²SCAN was a real 75 in PBEsol.", "The k-points can move a metal's low modes far: in our tests a denser mesh raised one by half in one metal, and made a large imaginary one real in another."], "structure": {"cell": {"a": 4.283, "c": 6.937}, "sites": [["Mg", "2b", 0, 0, 0.25], ["Ga", "4f", "1/3", "2/3", 0.0533]], "relaxed_in": "r²SCAN", "starting_structure": "a measured one from the Crystallography Open Database"}, "values": {"mean_linear_expansion_at_300_K_1e-6_per_K": null}, "ground_state": {"method": "r²SCAN", "program": "our DFT code", "energy_above_hull_meV_per_atom": 0, "magnetic_order": "none"}, "notes_on_the_results": {"notes": ["No expansion was calculated, since the quasi-harmonic approximation needs every phonon to be real.", "There are imaginary modes at 1 of the 4 wavevectors that were calculated. The lowest calculated mode is 21i cm⁻¹ at M. It has 84% of its kinetic energy on Ga and 16% on Mg, and moves the atoms mostly perpendicular to c. So the crystal, as calculated, would probably distort at 0 K, unless zero-point motion prevents it. Heat can make such a structure stable, which harmonic phonons can't show."]}, "run_times": {"this_property": ["Our DFT code, r²SCAN single point, 2 runs (6 atoms): 14 s (1,152 k-points) and 21 s (2,560 k-points) on 4 vCPUs (AMD EPYC).", "Our DFT code, r²SCAN single point, 15 runs: from 19 s (6 atoms, 1,152 k-points) to 2.2 min (12 atoms, 1,280 k-points) on 16 vCPUs, summing to 13 min.", "phonopy, phonon spectrum and thermal properties from given force constants (6 atoms): 2 s on 4 vCPUs (AMD EPYC).", "phonopy, phonon density of states from given force constants (6 atoms): 3 s on 4 vCPUs (AMD EPYC).", "Together these used 3.5 vCPU-hours."]}}